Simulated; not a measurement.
{"formula": "ZrS3", "space_group": "P2_1/m", "property": "the electronic and static permittivities, Born charges and optical vibrations at Γ", "method": {"name": "the dielectric response, starting from the crystal as relaxed in HSEsol", "program": "our DFT code", "run_in": "HSEsol", "as_run": ["Our DFT code calculated the response to a field and the vibrations at Γ by perturbation theory in HSEsol, for the relaxed crystal. The force constants come from a coarser k-mesh than usual, and are corrected by the change that r²SCAN shows between the two."], "by_quantity": ["birefringence: HSEsol, of the electrons alone, at long wavelengths; in size", "refractive index: HSEsol, of the electrons alone, at long wavelengths"], "in_general": "Perturbation theory gives the electronic permittivity and, except in most magnets, the Born charges. Where it can't take the ground state's functional, another stands in. Harmonic vibrations give the ions' part. Against measurements, r²SCAN's electronic permittivity was typically 5% off (HSE06's 2%), at worst 31% high or 66% low, and the top frequency 3%. Across 120 crystals, r²SCAN's static permittivity was typically 4% off below 20, and 21% above. Our DFT code gives the electrons' response and force constants. A repeat uses VASP. Our own scripts take slopes where runs give only forces or Berry phases, impose symmetry and sum rules, find the modes, and apply Gonze and Lee's formulas.", "caveats": ["Those differ slightly, which adds to the error of any difference between the runs, and can by itself fail a check."]}, "notes": ["Our DFT code calculated the response to a field and the vibrations at Γ by perturbation theory in HSEsol, for the relaxed crystal. The force constants come from a coarser k-mesh than usual, and are corrected by the change that r²SCAN shows between the two."], "values": {"electronic_permittivity": 6.49, "static_permittivity": 9.2, "refractive_index": 2.548, "birefringence": 0.556, "lowest_optical_vibration_at_Γ_in_cm⁻¹": 78, "highest_vibration_at_Γ_without_the_longitudinal_shift_in_cm⁻¹": 557, "highest_vibration_at_Γ_with_the_longitudinal_shift_in_cm⁻¹": 558}, "structure": {"cell": {"a": 5.1, "b": 3.604, "c": 9.132, "beta": 97.37}, "sites": [["Zr", "2e", 0.2153, 0.25, 0.3487], ["S", "2e", 0.0256, 0.25, 0.8223], ["S", "2e", 0.6226, 0.25, 0.8222], ["S", "2e", 0.7377, 0.25, 0.4465]], "relaxed_in": "HSEsol", "starting_structure": "a calculated one from the Materials Project"}, "notes_on_the_results": {"notes": ["Electronic permittivity ε∞, with the ions held: 7.69 along b, and from 4.92 to 6.88 in the plane of a and c, with a mean of 6.49. Well below the gap and above the vibrations, the mean gives a refractive index of 2.548, and the birefringence is 0.556. Light that passes straight through the layers has indices of 2.622 and 2.773, which differ by 0.150.", "Born charges in e, as means over directions: Zr +3.46 (principal values +2.01, +2.79 and +5.57), S1 −0.82 (principal values −1.62, −0.77 and −0.08), S2 −0.78 (principal values −1.63, −0.70 and −0.01), S3 −1.85 (principal values −2.32, −2.19 and −1.05).", "Static permittivity, with the ions free and the cell held: 13.8 along b, and from 5.38 to 8.57 in the plane of a and c, with a mean of 9.25. For a field straight across the layers it is 5.38. Of the 2.75 that the ions add to the mean, 2.03 comes from the vibration at 255 cm⁻¹ (kinetic energy 51% Zr and 49% S) and 0.38 from that at 313 cm⁻¹ (58% S and 42% Zr). The lowest vibration that adds 0.1 or more is at 247 cm⁻¹ (100% S), and adds 0.17. The polar vibrations' mean frequency, weighted by what each adds and taken over inverse squares, is 265 cm⁻¹. That leaves out those under 247 cm⁻¹, which together add only 0.02.", "Optical vibrations at Γ, without the longitudinal shift, run from 78 to 557 cm⁻¹, and number 21. The lowest one's kinetic energy is 83% S and 17% Zr, and the highest one's 99% S. With the field that a long polar wave brings, the highest frequency in any direction is 558 cm⁻¹."]}, "run_times": {"this_calculation": ["Our DFT code, HSEsol DFPT Γ-point phonons with their ground state (8 atoms, 50 k-points): 9.1 min on 16 vCPUs (AMD EPYC).", "Our DFT code, r²SCAN DFPT Γ-point phonons with their ground state, 2 runs (8 atoms): 6 s (50 k-points) and 23 s (96 k-points) on 16 vCPUs (AMD EPYC).", "Our DFT code, HSEsol single point (8 atoms, 32 k-points): 13 s on 16 vCPUs (AMD EPYC).", "Our DFT code, HSEsol DFPT permittivity and Born charges with their ground state (8 atoms, 32 k-points): 3.6 min on 16 vCPUs (AMD EPYC).", "Our DFT code, HSEsol DFPT permittivity and Born charges with their ground state (8 atoms, 120 k-points): 9.8 min on 32 vCPUs (AMD EPYC).", "Our DFT code, r²SCAN DFPT permittivity and Born charges with their ground state (8 atoms, 32 k-points): 37 s on 4 vCPUs (AMD EPYC).", "Our DFT code, r²SCAN DFPT permittivity and Born charges with their ground state (8 atoms, 96 k-points, 96-point k-mesh for the density and further k-points of its own for the field's response): 33 s on 16 vCPUs (Intel Xeon).", "Together these used 9.0 vCPU-hours."]}}